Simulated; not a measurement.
{"material": "amorphous Al₂O₃", "defect": "interstitial Ca", "method": "These results are calculated by density functional theory, in the hybrid HSE06 unless a key names another functional. The film is modelled by 6 periodic cells, with no surface, which were chosen from 8 for a low energy and a wide gap. First the learned potential PET-MAD-S 1.6 quenched them from the melt at about 60 K/ps, with springs to keep hot anions from pairing. r²SCAN then aged each by keeping whichever of over 100 local disturbances lowered it, and r²SCAN+rVV10 relaxed it to zero stress. Plain r²SCAN then relaxed its atoms once more. Each site is a random hollow of a cell. The film only relaxes about the defect, and isn't melted or annealed with it, so an impurity that was there during growth may be bonded otherwise. The search can move the defect by a bond or more, and to another place at each charge. Our plane-wave PAW DFT code relaxed each charge at fixed volume and spin, first in r²SCAN (500 eV) from distorted starts and from the neighbouring charges' structures, and then in HSE06 (450 eV) from the best of those, at the k-point (¼, ¼, ¼), with Γ too for the band edges. Spin–orbit coupling and zero-point motion are left out. Charged cells have Kumagai and Oba's correction, and vertical levels that of Gake et al., both in our own code, with the film's dielectric constants from perturbation theory in r²SCAN, at Γ in one to three of its cells. A carrier that is trapped away from the defect gets a point charge of its own, even in a neutral cell. Where such a neutral has one pair and no spin, the defect's point charge is shifted by the dipole of the ions' moves. With a distant carrier the correction is rough, and can be off by more than the error stated below.", "known_error": "In our tests, mostly on vacancies, H and main-group guests in oxides and nitrides, a site's thermodynamic level in HSE06 moved by 0.05 eV in VASP at the same structures (root mean square), by 0.2 in a cell four times as large, and by 0.2 with 60% more starts, which moved a mean of six sites by 0.1. Most hardly moved, and a few by 1 eV or more. Those starts moved HSE06's vertical levels by 0.4 eV, and formation energies in both HSE06 and r²SCAN by 0.2, apart from two sites in Si₃N₄. Where we compared them, HSE06's gaps of such cells lay from about 1.5 eV under measured ones (SiO₂ and AlN) to about 1 over (Nb₂O₅), so whether a level near an edge is in a real film's gap isn't settled.", "check_against_measurements": "In HSE06, eleven vertical levels in amorphous oxides were 0.9 eV from measured absorption, photoemission and detrapping energies (root mean square), which misses our bar of 0.6, though an absorption also has the attraction that these leave out. The error in a change was 1.2 eV, against 2.1 for predicting none. HSE06's thermodynamic levels in two silicate glasses failed against redox potentials in melts: under 80% of pairs were in order, and changes were worse than predicting none. A melt compensates each charge and these cells don't, and the errors follow the defect's charge, by about 1 eV for each unit.", "definitions": "A level is the Fermi level at which two relaxed charges are equal in energy, whatever barrier lies between them. A vertical level keeps the atoms of its first charge, and has no attraction between electron and hole. Each method's edges are its own highest filled and lowest empty levels of the same cell with nothing added. They can be tail states, and they and the film's own traps can lie on the miscoordinated atoms that a fast quench leaves. U is the level at which a charge gains an electron less that at which it loses one. It is given only at sites where every carrier is on or beside the defect, and the spin on the Ca changes in both steps with no bond between anions made or broken, so its mean needn't be the difference of the mean levels. A carrier counts as spread if under about half of it lies in a sphere of 15 atoms' volume. So small a cell can't hold a shallow, hydrogen-like state. A state with no unpaired electron is spin-restricted. Each method has its own state of each charge, which is the lowest that it found before any correction, except that one with a spread carrier has to be 0.7 eV lower to count, and one with a carrier trapped elsewhere 0.5 eV. Charges that weren't tried can be lower, as the film itself can trap further carriers. A bond is any contact within 0.45 Å of the covalent radii's sum that no third atom bridges at over 80°. But two cations, or two anions, that have two N or O neighbours in common count as bonded only if they share a filled orbital near the gap. Formation energies have the Fermi level at the method's own valence edge, and exchange atoms with fcc Ca. They leave out what the glass itself gained, where undoing the defect shows a gain. If the Ca held all the change, its formal valence would be the charge.", "charges_tried": ["+2", "+1", "0"], "sites": 6, "levels": [{"charges": "+2/+1", "above_valence_edge_in_hse06_ev": {"mean": 4.78, "standard_deviation": 0.37, "sites": 6}, "below_conduction_edge_in_hse06_ev": {"mean": 0.68, "standard_deviation": 0.24, "sites": 6}, "above_valence_edge_by_site_in_hse06_ev": [5.24, 5.15, 4.91, 4.43, 4.55, 4.42], "above_valence_edge_where_all_carriers_are_on_or_beside_the_defect_in_hse06_ev": {"mean": 4.94, "standard_deviation": 0.45, "sites": 3}, "above_valence_edge_in_r2scan_ev": {"mean": 3.89, "standard_deviation": 0.34, "sites": 6}, "notes_on_hse06": ["At 3 of the 6 sites a carrier lies mainly on the film's atoms beyond the defect's first neighbours at charge +1, in a trap that the film has anyway or that the defect made."]}, {"charges": "+1/0", "above_valence_edge_in_hse06_ev": {"mean": 4.45, "standard_deviation": 0.43, "sites": 6}, "below_conduction_edge_in_hse06_ev": {"mean": 1.01, "standard_deviation": 0.38, "sites": 6}, "above_valence_edge_by_site_in_hse06_ev": [5.22, 4.22, 4.09, 4.54, 4.07, 4.54], "above_valence_edge_where_all_carriers_are_on_or_beside_the_defect_in_hse06_ev": {"mean": 4.54, "sites": 1}, "above_valence_edge_in_r2scan_ev": {"mean": 3.67, "standard_deviation": 0.43, "sites": 6}, "notes_on_hse06": ["At 2 of the 6 sites a carrier lies mainly on the film's atoms beyond the defect's first neighbours at charge 0, in a trap that the film has anyway or that the defect made.", "At 2 of the 6 sites a carrier lies mainly on the film's atoms beyond the defect's first neighbours at charge +1 and 0, in a trap that the film has anyway or that the defect made.", "At 1 of the 6 sites a carrier lies mainly on the film's atoms beyond the defect's first neighbours at charge +1, in a trap that the film has anyway or that the defect made."]}, {"charges": "+2/0", "above_valence_edge_in_hse06_ev": {"mean": 4.62, "standard_deviation": 0.32, "sites": 6}, "below_conduction_edge_in_hse06_ev": {"mean": 0.85, "standard_deviation": 0.21, "sites": 6}, "above_valence_edge_by_site_in_hse06_ev": [5.23, 4.69, 4.5, 4.49, 4.31, 4.48], "above_valence_edge_where_all_carriers_are_on_or_beside_the_defect_in_hse06_ev": {"mean": 4.48, "standard_deviation": 0.01, "sites": 2}, "above_valence_edge_in_r2scan_ev": {"mean": 3.78, "standard_deviation": 0.31, "sites": 6}, "notes_on_hse06": ["At 4 of the 6 sites a carrier lies mainly on the film's atoms beyond the defect's first neighbours at charge 0, in a trap that the film has anyway or that the defect made."]}], "vertical_levels": [{"from_charge": "+1", "to_charge": "+2", "above_valence_edge_in_hse06_ev": {"mean": 2.19, "standard_deviation": 0.53, "sites": 2}, "below_conduction_edge_in_hse06_ev": {"mean": 3.31, "standard_deviation": 0.44, "sites": 2}, "above_valence_edge_by_site_in_hse06_ev": [null, 2.56, null, 1.82, null, null], "notes_on_hse06": ["At 4 of the 6 sites there is no value, as a carrier lay away from the defect, the orbital nearest the gap wasn't the defect's, the changed state wasn't found on it, or a calculation failed. Any mean leaves such sites out."]}, {"from_charge": "0", "to_charge": "+1", "above_valence_edge_in_hse06_ev": {"mean": 2.98, "standard_deviation": 0.08, "sites": 2}, "below_conduction_edge_in_hse06_ev": {"mean": 2.37, "standard_deviation": 0.03, "sites": 2}, "above_valence_edge_by_site_in_hse06_ev": [null, null, null, 3.04, null, 2.92], "notes_on_hse06": ["At 4 of the 6 sites there is no value, as a carrier lay away from the defect, the orbital nearest the gap wasn't the defect's, the changed state wasn't found on it, or a calculation failed. Any mean leaves such sites out."]}], "u_by_charge_in_hse06_ev": {"+1": {"mean": 0.11, "sites": 1}}, "states_in_hse06": [{"charge": "+2", "sites_where_it_is_the_lowest_of_the_charges_tried_somewhere_in_the_gap": 6, "sites_by_unpaired_electrons": {"0": 6}, "bonds_of_the_added_Ca": {"O": {"mean_number": 6.7, "mean_length_angstrom": 2.42}}, "formation_energy_in_r2scan_ev": {"mean": -6.47, "standard_deviation": 0.75, "sites": 6}}, {"charge": "+1", "sites_by_where_its_carriers_lie": {"on or beside the defect": 3, "some trapped elsewhere in the film": 3}, "sites_where_it_is_the_lowest_of_the_charges_tried_somewhere_in_the_gap": 2, "sites_by_unpaired_electrons": {"1": 6}, "sites_by_element_with_most_spin": {"Al": 5, "Ca": 1}, "the_guests_spin_and_bonds_are_of": "the 3 of these sites with no carrier elsewhere", "spin_on_the_added_Ca_where_the_state_has_unpaired_electrons": {"mean": 0.21, "standard_deviation": 0.02, "sites": 3}, "bonds_of_the_added_Ca": {"O": {"mean_number": 5.7, "mean_length_angstrom": 2.46}, "Al": {"mean_number": 0.7, "mean_length_angstrom": 2.96}}, "formation_energy_in_r2scan_ev": {"mean": -2.58, "standard_deviation": 0.59, "sites": 6}}, {"charge": "0", "sites_by_where_its_carriers_lie": {"some trapped elsewhere in the film": 4, "on or beside the defect": 2}, "sites_where_it_is_the_lowest_of_the_charges_tried_somewhere_in_the_gap": 6, "sites_by_unpaired_electrons": {"0": 6}, "the_guests_spin_and_bonds_are_of": "the 2 of these sites with no carrier elsewhere", "bonds_of_the_added_Ca": {"O": {"mean_number": 5.5, "mean_length_angstrom": 2.49}, "Al": {"mean_number": 1.0, "mean_length_angstrom": 2.86}}, "formation_energy_in_r2scan_ev": {"mean": 1.1, "standard_deviation": 0.56, "sites": 6}}], "film": {"cells": 6, "atoms_in_a_cell": {"Al": 44, "O": 66}, "atoms_of_all_its_cells_by_number_of_bonds_in_r2scan": {"Al": {"4": 123, "5": 122, "6": 19}, "O": {"2": 13, "3": 342, "4": 41}}, "density_in_r2scan_rvv10_g_per_cm3": 3.18, "static_dielectric_constant_in_r2scan": 7.95, "electronic_dielectric_constant_in_r2scan": 2.79, "gap_in_hse06_ev": 5.46, "gap_in_r2scan_ev": 4.36, "cells_found_to_trap_one_hole_stably_with_nothing_added_in_hse06": "6 of 6", "level_of_that_hole_above_valence_edge_in_hse06_ev": {"mean": 0.62, "standard_deviation": 0.25, "sites": 6}, "cells_found_to_trap_one_electron_stably_with_nothing_added_in_hse06": "0 of 6"}, "run_times": ["a batch of r²SCAN relaxations in our DFT code, 93 runs (110 to 111 atoms): 11 to 585 s each on 16 vCPUs (AMD EPYC).", "a batch of r²SCAN single points in our DFT code, 6 runs (110 atoms): 9 to 12 s each on 16 vCPUs (AMD EPYC).", "a batch of HSE06 relaxations in our DFT code, 30 runs (110 to 111 atoms): 52 to 616 s each on 16 vCPUs (AMD EPYC, Intel Xeon).", "a batch of HSE06 single points in our DFT code, 9 runs (110 to 111 atoms): 19 to 204 s each on 16 vCPUs (AMD EPYC)."]}